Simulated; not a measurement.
{"formula": "Li2ZrSe3", "space_group": "C2/m", "property": "relaxed structure and formation energy", "method": {"name": "r²SCAN", "program": "dft", "known_error": "On compounds other than oxides and halides in our tests, it missed measured formation enthalpies by 0.06 eV per atom and volumes by 1.6% on average. Its competing phases and elements may have used any of our builds. Put on one zero, their energies agreed within 0.13 meV per atom in nine of ten, but about one magnetic run in fifty ended in another state."}, "notes": ["A learned potential took the relaxation's first steps, and DFT finished it. No distortion of lower symmetry was looked for, except any that an order of spins or orbitals brings, so the crystal may be unstable against one.", "The hull is built from a list of measured and predicted phases of these elements, in the same method. Most of those were relaxed by a learned potential and then loosely by DFT, which in a few left the potential's cell as it was.", "In our tests the cohesive energies of 22 transition metals missed by 0.4 eV per atom on average, and a compound carries its elements' errors in proportion.", "A label such as Li1 counts that element's sites, in the structure's order.", "The formation energy is relative to bcc Li, ω-Zr (lower in r²SCAN than its usual form) and trigonal Se.", "The gap in r²SCAN is typically 20 to 30% too narrow, by our tests."], "values": {"formation_energy_eV_per_atom": -1.541, "energy_above_hull_meV_per_atom": 0, "cohesive_energy_eV_per_atom": 4.28, "band_gap_eV": 1.34, "gap_is_direct": false, "least_direct_gap_eV": 1.42, "density_g_per_cm3": 4.56, "volume_Å3_per_atom": 20.75, "magnetic_order": "none", "dimensions_of_bonding": 3, "is_polar": false, "nearest_neighbours_Å": {"Zr–Se": 2.69, "Li–Se": 2.7}, "neighbours": {"Li1": "6 Se (2 at 2.70 and 4 at 2.81 Å) [LiSe₆ octahedron]", "Li2": "6 Se (4 at 2.78 and 2 at 2.80 Å) [LiSe₆ octahedron]", "Li3": "6 Se (2 at 2.71 and 4 at 2.81 Å) [LiSe₆ octahedron]", "Zr": "6 Se (4 at 2.69 and 2 at 2.70 Å) [ZrSe₆ octahedron]", "Se1": "2 Zr at 2.70 Å and 4 Li (1 at 2.70, 1 at 2.80 and 2 at 2.81 Å)", "Se2": "2 Zr at 2.69 Å and 4 Li (1 at 2.71, 1 at 2.78 and 2 at 2.81 Å)"}, "shortest_distances_of_other_pairs_Å": {"Li–Li": 3.86, "Li–Zr": 3.87, "Zr–Zr": 3.88}, "lowest_mixture_of_other_formulas": [{"formula": "Li2Se", "space_group": "Fm-3m", "share_of_atoms": 0.5, "formation_energy_eV_per_atom": -1.429, "structure_is_from": "the Materials Project"}, {"formula": "ZrSe2", "space_group": "P-3m1", "share_of_atoms": 0.5, "formation_energy_eV_per_atom": -1.577, "structure_is_from": "the Materials Project"}], "energy_above_that_mixture_meV_per_atom": -38}, "structure": {"cell": {"a": 6.715, "b": 11.627, "c": 6.762, "beta": 109.43}, "sites": [["Li", "2a", 0, 0, 0], ["Li", "2d", 0, 0.5, 0.5], ["Li", "4g", 0, 0.3318, 0], ["Zr", "4h", 0, 0.1668, 0.5], ["Se", "4i", 0.2365, 0, 0.7455], ["Se", "8j", 0.247, 0.1721, 0.2578]], "relaxed_in": "r²SCAN", "before_relaxation": {"source": "a calculated one from the Alexandria database", "space_group": "C2/m", "cell": {"a": 6.724, "b": 11.645, "c": 6.783, "beta": 109.37}, "sites": [["Li", "2a", 0, 0, 0], ["Li", "2d", 0, 0.5, 0.5], ["Li", "4g", 0, 0.3307, 0], ["Zr", "4h", 0, 0.1666, 0.5], ["Se", "4i", 0.239, 0, 0.7469], ["Se", "8j", 0.2478, 0.171, 0.2564]]}}, "notes_on_the_results": {"notes": ["Through their 6 Se, Li1 and Li3 each share edges with 8 Li and 4 Zr, and corners with 2 Li (Li–Se–Li 176 to 177°) and 4 Zr. Through its 6 Se, Li2 shares edges with 6 Li and 6 Zr, and corners with 6 Li (Li–Se–Li 176 to 177°). Through its 6 Se, Zr shares edges with 9 Li and 3 Zr, and corners with 6 Li.", "Learned potentials relaxed some other structures of this formula and put them higher, and DFT didn't calculate them. The nearest is in space group Cmcm, and is estimated to lie about 140 meV per atom higher.", "The relaxed crystal is itself among the listed phases, one built by analogy with a form of Na₂ZrSe₃.", "No moments survive from a start with parallel spins.", "The band gap is indirect, from Γ to the zone-boundary point k = (0, 1, 0). The least direct gap lies at the zone-boundary point k = (0, 1, 0). Here k is in the reciprocal axes of the conventional cell."]}, "run_times": {"relaxation_and_ground_state": ["The learned potential PET-MAD, first guess at the structure, which DFT may not use (12 atoms): 15 s on 4 vCPUs (AMD EPYC).", "r²SCAN single point, 2 runs (12 atoms): 24 s (36 k-points, spin-polarised) and 24 s (180 k-points) on 4 vCPUs (Intel Xeon).", "r²SCAN relaxation (12 atoms, 36 k-points, 5 steps): 21 s on 4 vCPUs (Intel Xeon).", "r²SCAN single point with band energies, 2 runs (12 atoms, 32 k-points): 13 s (bands at 10 k-points) and 30 s (bands at 68 k-points) on 4 vCPUs (Intel Xeon).", "Together these used 8.5 vCPU-minutes."]}}